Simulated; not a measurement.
{"formula": "NpCoGe2", "space_group": "Cmcm", "property": "relaxed structure and formation energy", "method": {"name": "r²SCAN", "program": "dft", "known_error": "On compounds of Pa to Cm in our tests, with or without rVV10, it missed over 50 measured formation enthalpies by 0.07 to 0.08 eV per atom and 147 volumes by 2.2% on average."}, "notes": ["A learned potential took the relaxation's first steps, and DFT finished it. No distortion of lower symmetry was looked for, except any that an order of spins or orbitals brings, so the crystal may be unstable against one.", "The values with spin–orbit coupling rest on a further run, with no atom moved and the spins started along c. All the others leave it out. With Pa to Cm we haven't tested the coupling's effect on the formation energy against measurement, and it can differ much between functionals and between programs.", "The hull is built from a list of measured and predicted phases of these elements, in the same method. Most of those were relaxed by a learned potential and then loosely by DFT, which in a few left the potential's cell as it was.", "In our tests the cohesive energies of 22 transition metals missed by 0.4 eV per atom on average, and a compound carries its elements' errors in proportion.", "In our tests the cohesive energies of Th to Cm missed by up to 1 eV per atom.", "The states at the Fermi level are averaged over about 0.1 eV.", "A label such as Ge1 counts that element's sites, in the structure's order.", "Our list of phases has no other structure of this formula, so none was compared.", "r²SCAN puts the magnetic metals Cr, Fe and Co too low in energy beside many of their compounds, so one that has been made can seem unstable, most of all where that element is among its competing phases. In our tests, the formation energies of CoSb, Co₂P, Zr₂Co, HfCo₂, FeGe, FeSi and Cr₃Si lay about 0.1 to 0.2 eV per atom above measured ones, but those of Pt's alloys with Cr or Fe (CrPt₃, FePt, FePt₃ and Fe₃Pt) lay about as far below.", "A partly filled 5f shell has several states in r²SCAN, and a calculation can end in one that is up to 0.1 eV per atom above the lowest, with another gap and another ranking of the magnetic orders. In our tests, r²SCAN's volumes for metals with moments on uranium, plutonium or americium ran from 6% too small to 15% too large.", "The moments on neptunium are the spins alone, without the orbital moment, which opposes the spin and is usually as large or larger. The real moments on neptunium, and their order, may be quite different, and in many such metals they vanish.", "Neptunium has no stable isotope, so this crystal is radioactive.", "DFT can miss strong correlation in the 5f bands of neptunium, so the real states at the Fermi level may be quite different.", "r²SCAN can give a metal moments that are too large, or that the real one lacks, and can choose the wrong order."], "caution": "Some of these results are doubtful; see the notes after them.", "values": {"formation_energy_eV_per_atom": -0.5, "energy_above_hull_meV_per_atom": 0, "cohesive_energy_eV_per_atom": 4.71, "band_gap_eV": 0.0, "states_at_fermi_level_per_eV_per_atom": 0.57, "unenhanced_sommerfeld_coefficient_mJ_per_K2_per_mol_of_atoms": 1.34, "density_g_per_cm3": 10.29, "volume_Å3_per_atom": 17.81, "magnetic_order": "antiferromagnetic", "kind_of_order_is_decided_in_this_method": false, "net_moment_μB_per_formula_unit": 0.0, "formation_energy_with_spin_orbit_eV_per_atom": -0.469, "band_gap_with_spin_orbit_eV": 0.0, "states_at_fermi_level_with_spin_orbit_per_eV_per_atom": 0.61, "dimensions_of_bonding": 3, "is_polar": false, "nearest_neighbours_Å": {"Co–Ge": 2.27, "Np–Ge": 3.11}, "neighbours": {"Np": "10 Ge at 3.11 to 3.27 Å and 4 Co at 3.15 Å", "Co": "5 Ge (1 at 2.27, 2 at 2.37 and 2 at 2.38 Å) and 4 Np at 3.15 Å", "Ge1": "1 Co at 2.27 Å, 2 Ge at 2.54 Å and 6 Np (4 at 3.12 and 2 at 3.27 Å)", "Ge2": "4 Co (2 at 2.37 and 2 at 2.38 Å), 4 Ge at 2.92 Å and 4 Np (2 at 3.11 and 2 at 3.15 Å)"}, "shortest_distances_of_other_pairs_Å": {"Co–Co": 3.75}, "lowest_mixture_of_other_formulas": [{"formula": "NpCo2Ge2", "space_group": "I4/mmm", "share_of_atoms": 0.5, "formation_energy_eV_per_atom": -0.446, "structure_is_from": "the Materials Project"}, {"formula": "Np3Co2Ge7", "space_group": "Cmmm", "share_of_atoms": 0.3, "formation_energy_eV_per_atom": -0.5, "structure_is_by_analogy": true}, {"formula": "Np3Ge5", "space_group": "Fdd2", "share_of_atoms": 0.2, "formation_energy_eV_per_atom": -0.582, "structure_is_by_analogy": true}], "energy_above_that_mixture_meV_per_atom": -10}, "structure": {"cell": {"a": 4.099, "b": 16.67, "c": 4.169}, "sites": [["Np", "4c", 0, 0.1091, 0.25], ["Co", "4c", 0, 0.3202, 0.25], ["Ge", "4c", 0, 0.4565, 0.25], ["Ge", "4c", 0, 0.7491, 0.25]], "relaxed_in": "r²SCAN", "before_relaxation": {"source": "a calculated one from the Open Quantum Materials Database", "space_group": "Cmcm", "cell": {"a": 4.065, "b": 16.786, "c": 4.131}, "sites": [["Np", "4c", 0, 0.1094, 0.25], ["Co", "4c", 0, 0.3221, 0.25], ["Ge", "4c", 0, 0.4577, 0.25], ["Ge", "4c", 0, 0.7495, 0.25]]}}, "notes_on_the_results": {"notes": ["The formation energy is relative to α-Np, ferromagnetic fcc Co (lower in r²SCAN than its usual form) and diamond Ge.", "The relaxed crystal is itself among the listed phases, one built by analogy with a form of ThCoGe₂.", "Relaxing the crystal in its magnetic order failed or led to another order, so its structure is not its own minimum.", "Its orders lie further apart than couplings of spins could put them, mostly by their fillings of the 5f orbitals, so the order is in doubt."]}, "run_times": {"relaxation_and_ground_state": ["The learned potential PET-OMat, first guess at the structure, which DFT may not use (8 atoms): 11 s on 4 vCPUs (AMD EPYC).", "r²SCAN single point, 4 runs (8 atoms, spin-polarised): from 42 s (72 k-points) to 80 s (280 k-points, light settings) on 4 vCPUs (Intel Xeon), summing to 4.6 min.", "r²SCAN single point, 10 runs (spin-polarised): from 16 s (16 atoms, 140 k-points, light settings) to 7.4 min (16 atoms, 300 k-points) on 16 vCPUs, summing to 21 min.", "r²SCAN relaxation, 5 runs (spin-polarised): from 2.3 min to 12 min (both of those: 16 atoms, 144 k-points, 6 steps) on 16 vCPUs, summing to 25 min.", "r²SCAN relaxation (16 atoms, 300 k-points, spin-polarised, 7 steps): 22 min on 32 vCPUs (Intel Xeon).", "r²SCAN single point with band energies (16 atoms, 300 k-points, bands at 234 k-points, spin-polarised): 3.6 min on 16 vCPUs (Intel Xeon).", "r²SCAN single point with density of states (16 atoms, 72 k-points, 576-point k-mesh for the density of states, spin-polarised): 67 s on 16 vCPUs (Intel Xeon).", "r²SCAN+SOC single point with density of states (16 atoms, 72 k-points, 576-point k-mesh for the density of states): 19 min on 16 vCPUs (Intel Xeon).", "Together these used 30 vCPU-hours."]}}